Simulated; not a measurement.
{"formula": "NiSe", "space_group": "P6_3/mmc", "property": "pair of antisites", "of": {"defect": "Ni and Se on each other's sites", "charge": 0}, "method": {"name": "r²SCAN supercell, relaxed in a fixed cell", "program": "dft", "known_error": "It wasn't checked against measurement; in our tests larger cells changed it by up to 0.52 eV, and may change it by more where the two atoms aren't neighbours or leave their sites."}, "notes": ["Two nearby atoms of unlike elements, from among Ni and Se, were exchanged in an antiferromagnetic supercell of 72 atoms that repeats every 11.0 Å, and all atoms were relaxed in the fixed cell.", "Only the neutral defect was calculated, though in a crystal with a gap a charged one may cost less.", "The remaining notes are on the crystal's structure and ground state.", "r²SCAN's large moments can open a gap in a chalcogenide or pnictide of Fe, Co or Ni that is really a metal, as FeSe is, though a real gap may also be over twice as wide.", "r²SCAN can choose the wrong magnetic order, or give one to a crystal that really has none."], "caution": "Some of these results are doubtful; see the notes after them.", "structure": {"cell": {"a": 3.681, "c": 5.502}, "sites": [["Ni", "2a", 0, 0, 0], ["Se", "2c", "1/3", "2/3", 0.25]], "relaxed_in": "r²SCAN", "starting_structure": "a measured one from the Crystallography Open Database"}, "values": {"energy_to_exchange_two_nearby_atoms_eV": 4.71}, "ground_state": {"method": "r²SCAN", "program": "dft", "energy_above_hull_meV_per_atom": 0, "magnetic_order": "antiferromagnetic"}, "notes_on_the_results": {"notes": ["Those differ slightly, which adds to the error of any difference between the runs, and can by itself fail a check.", "The cheapest pair that stays exchanged is Ni–Se (4.64 Å), whose exchange takes 4.71 eV.", "The mean distance to the atoms that were nearest to each site goes from 2.59 to 2.83 Å with Se on Ni's site (2 Ni and 6 Se, which end at 2.31 to 3.42 Å) and from 2.53 to 2.45 Å with Ni on Se's site (6 Ni). Those atoms are each site's nearest before the swap, and needn't be so afterwards. The only distance that shortens by 0.4 Å or more, to under 3.6 Å, is Ni–Se, from 2.75 to 2.31 Å. One Se atom moves by 0.8 Å.", "The exchanged atoms' moments: Ni +0.4 μB, against +1.1 on its own site. Each is counted in a sphere whose size follows the atom's shortest bond, so part of a change can come from that. The crystal's gap in r²SCAN is 0.21 eV, and the swap leaves no level deep in it, and no free electrons or holes.", "A learned potential (PET-OMat) gave DFT its first guesses, and found no other low minimum by pushing the atoms around this pair, leaving aside any in which it goes back. Also relaxed: Ni–Se (4.47 Å), 0.38 eV higher. Ni–Se (2.53 Å) doesn't count, since on relaxing one of the two atoms goes back to its own site. But the exchange of Ni–Se (2.53 Å) then leaves another defect, with an atom of Ni 2.3 Å from the nearest Ni site. That takes only about 1.8 eV, on the relaxation's k-points and with no further check, so the crystal may disorder more easily than its swap suggests. The relaxation kept any symmetry that the pair has, which may be all that stops its atoms from going back."]}, "run_times": {"this_property": ["The learned potential PET-OMat, relaxations of a supercell with an antisite pair, 2 runs (72 atoms): 30 s (1 defect position) and 80 s (2 defect positions) on 16 vCPUs (AMD EPYC).", "r²SCAN relaxation in a fixed cell, 4 runs (72 atoms, 2×2×2 k-mesh, spin-polarised): from 1.8 min (6 steps) to 5.9 min (20 steps) on 16 vCPUs (AMD EPYC), summing to 12 min.", "r²SCAN single point, 7 runs (72 atoms, spin-polarised): from 62 s (2×2×2 k-mesh) to 5.8 min (50 k-points) on 16 vCPUs (AMD EPYC), summing to 14 min.", "r²SCAN single point, 2 runs (4 atoms, spin-polarised): 6 s (144 k-points) and 10 s (900 k-points) on 4 vCPUs (AMD EPYC).", "r²SCAN single point (72 atoms, 2×2×2 k-mesh, spin-polarised): 7.0 min on 16 vCPUs (AMD EPYC).", "Together these used 9.3 vCPU-hours.", "Its runs, timed or not, include those on the perfect crystal."]}}